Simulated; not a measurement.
{"formula": "Mg14ZnIn", "space_group": "P4/mmm", "property": "optical response and colour of a metal", "method": {"name": "r²SCAN", "program": "dft", "known_error": "In our tests on 21 metals, its reflectance near 633 nm missed the measured one by 4 percentage points in the median, but by 19 to 28 in copper, TiN and AuAl₂, and in an earlier test by 38 in VN."}, "notes": ["The spectrum is that of independent particles, without local fields or spin–orbit coupling. The free electrons' damping isn't calculated, but taken as 0.1 eV. The transitions between bands are smeared by 0.1 eV, and their lifetimes, which would smooth peaks and dips, are left out.", "A reflectance is a flat surface's at normal incidence, and the colour is that of its mirror reflection in daylight. They and ε are means over polarisations. The film is free-standing and has that mean ε, and the sunlight is AM1.5G. The sphere is far smaller than the wavelength, and a value for a range is a mean over photon energy.", "The lowest plasmon is taken as the first energy at which ε₁ rises through zero with an ε₂ under 2, or under 5 if that zero is sharp. The strongest peak of energy loss can lie far higher. Over 8 eV ε₁ often grazes zero, so the plasmon can be many eV wide, and another zero could have counted. Its energy hasn't been tested against measurement."], "structure": {"cell": {"a": 6.293, "c": 8.851}, "sites": [["Mg", "1a", 0, 0, 0], ["Mg", "1c", 0.5, 0.5, 0], ["Mg", "2e", 0, 0.5, 0.5], ["Mg", "2f", 0, 0.5, 0], ["Mg", "8r", 0.246, 0.246, 0.2584], ["Zn", "1b", 0, 0, 0.5], ["In", "1d", 0.5, 0.5, 0.5]], "relaxed_in": "r²SCAN", "starting_structure": "a calculated one from the Alexandria database"}, "values": {"unscreened_plasma_energy_of_free_electrons_eV": 7.28, "polarisation_of_plasmon_and_onset": "none, as they are those of the mean ε", "lowest_plasmon_eV": 11.1, "interband_onset_eV": null, "reflectance_percent": {"450 nm": 90, "550 nm": 90, "633 nm": 90, "650 nm": 90}, "permittivity_at_633_nm": {"ε1": -32, "ε2": 11}, "interband_ε2": {"0.5 eV": 118, "0.75 eV": 84, "1 eV": 52, "1.25 eV": 38, "1.5 eV": 21, "2 eV": 9.1, "3 eV": 2.9, "5 eV": 0.61}, "plasmonic_quality_−ε1/ε2_at_633_nm": 3.0, "colour_CIELAB": {"L*": 96, "a*": 0, "b*": 0, "C*": 0}, "sunlight_absorbed_by_an_opaque_piece_percent": 10, "daylight_through_a_10_nm_film_percent": 23, "width_of_hyperbolic_range_eV": 0.0, "absorption_of_a_small_sphere_in_water_um2_per_um3": {"400 to 700 nm": 5.0, "700 to 1350 nm": 1.1}, "mean_interband_ε2_from_800_to_2500_nm": 62}, "ground_state": {"method": "r²SCAN", "program": "dft", "energy_above_hull_meV_per_atom": 29, "magnetic_order": "none"}, "notes_on_the_results": {"notes": ["With the transitions between bands, the lowest plasmon lies at 11.10 eV, where the mean ε₁ rises through zero and ε₂, with the free electrons' part, is 0.09.", "The mean ε₂ of the transitions between bands is already over 1 at 0.3 eV, the lowest energy that is looked at, so no onset is given. But it falls under 1 higher up. Counting only energies below 5 eV, it stays there longest from 4.18 eV, and that stretch lasts up to 19 eV, as far as is looked. A clear window, in which it stays under 1 just above the plasmon, is looked for only where the plasmon lies under 5 eV.", "The absorption of a small sphere of it in water has no strong, clear peak between 0.5 and 5 eV, but rises to 371 μm² per μm³ by 5 eV. The sphere's plasmon needs ε₁ near −3.5 and a small ε₂."]}, "run_times": {"this_property": ["r²SCAN single point with independent-particle optics (16 atoms, 245 k-points, 184 bands, k·p interpolation between the k-points): 2.8 min on 4 vCPUs (Intel Xeon)."]}}